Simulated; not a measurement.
{"formula": "Y3Si4", "space_group": "Cmcm", "property": "surface energy and work function", "of": {"face": "(0 1 0)", "termination": "half a plane of Si, with Y at 0.25 Å beneath it as cut"}, "method": {"name": "r²SCAN on a slab", "program": "dft", "known_error": "In our r²SCAN tests, work functions were 0.2 eV too low on average and up to 0.7 (37 faces of 16 crystals), and five elements' mean surface energies within 21% of measurement; compounds' are untested."}, "notes": ["The surface stress is rough: in our test on one face of a metal, it went from 0.8 to 1.9 N/m with the mesh and the thickness.", "The cut leaves half of one plane on each side, and a face that ends in a whole plane can have very different values.", "The cut breaks 21.9 Y–Si (2.95 to 3.43 Å), 14.6 Y–Y (3.60 Å) and 7.3 Si–Si (2.72 Å) bonds per nm², for the two new faces together.", "The slab is bare and stoichiometric. A learned potential (PET-OMat) chose its cut and starting positions, from which r²SCAN relaxed it. A reconstruction may have been missed, and no other thickness was tried."], "structure": {"cell": {"a": 3.995, "b": 10.528, "c": 13.698}, "sites": [["Y", "4c", 0, 0.024, 0.25], ["Y", "8f", 0, 0.3184, 0.0983], ["Si", "4a", 0, 0, 0], ["Si", "4c", 0, 0.7443, 0.25], ["Si", "8f", 0, 0.3938, 0.6068]], "relaxed_in": "r²SCAN", "starting_structure": "a calculated one, made by putting other elements into a structure from the Materials Project or the Crystallography Open Database and relaxing it with the learned potential PET-OMat", "slab": {"atoms": 56, "thickness_A": 10.5, "surface_cell": {"a": 7.99, "b": 13.7, "gamma": 90.0}}}, "values": {"surface_energy_J_per_m2": 0.98, "work_function_eV": 3.01, "tensile_surface_stress_averaged_over_directions_N_per_m": 0.2, "outer_atoms_move_out_from_slab_middle_A": {"Si": -0.53}}, "ground_state": {"method": "r²SCAN", "program": "dft", "energy_above_hull_meV_per_atom": 43, "magnetic_order": "none"}, "notes_on_the_results": {"notes": ["Another cut of this face gives 1.05 J/m², as the mean of its two sides."]}, "run_times": {"this_property": ["The learned potential PET-OMat, first guess at the structure, which DFT may not use (14 atoms): 7 s on 4 vCPUs (Intel Xeon).", "The learned potential PET-OMat, screening and relaxations of candidate slabs, 3 runs (at most 112 atoms): from 34 s (1 face) to 9.0 min (14 faces) on 16 vCPUs, summing to 10 min.", "r²SCAN relaxation in a fixed cell, 2 runs (cell with vacuum): 17 s (14 atoms, 100 k-points, 5 steps) and 29 s (28 atoms, 35 k-points, 7 steps) on 16 vCPUs (AMD EPYC).", "r²SCAN single point, 4 runs: from 56 s (14 atoms, 196 k-points, cell with vacuum) to 2.3 min (28 atoms, 364 k-points) on 4 vCPUs, summing to 5.9 min.", "r²SCAN single point (28 atoms, 70 k-points, cell with vacuum): 20 s on 16 vCPUs (AMD EPYC).", "r²SCAN relaxation in a fixed cell, 3 runs (cell with vacuum): from 29 s (28 atoms, 30 k-points, 5 steps) to 60 s (84 atoms, 12 k-points, 6 steps) on 16 vCPUs (AMD EPYC), summing to 2.1 min.", "r²SCAN single point, 5 runs: from 23 s (14 atoms, 728 k-points) to 54 s (84 atoms, 24 k-points, cell with vacuum) on 16 vCPUs, summing to 3.1 min.", "Together these used 4.9 vCPU-hours.", "These runs were for 5 cuts of its faces together."]}}